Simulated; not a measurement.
{"formula": "NbCo4Ni", "space_group": "F-43m", "property": "plasma frequency and Fermi velocity", "method": {"name": "r²SCAN", "program": "The DFT code and BoltzTraP2 26.3.1", "known_error": "In our tests on 28 metals, its plasma frequencies missed the measured ones by 13% in the median and were mostly too high, most of all in the magnets Fe and FeSn, at 1.7 and 2.6 times the measured."}, "notes": ["BoltzTraP2 interpolated the bands from 256 irreducible k-points. The sums over the Fermi surface are at 300 K, without spin–orbit coupling. The plasma frequency is Drude's, unscreened. All electrons are taken to have one mean free path λ, which isn't calculated. Correlations that make electrons heavier are left out.", "These are the figures of the magnetic order that is given, and can change much with that order.", "The remaining notes are on the crystal's structure and ground state.", "r²SCAN puts the magnetic metals Cr, Fe and Co too low in energy beside many of their compounds, so one that has been made can seem unstable, most of all where that element is among its competing phases.", "r²SCAN can give a metal moments that are too large, or that the real one lacks, and can choose the wrong order."], "values": {"plasma_frequency_eV": 3.63, "rms_fermi_velocity_1e5_m_per_s": 2.28, "resistivity_times_mean_free_path_1e-16_ohm_m2": 9.82, "spin_polarisation_of_current_percent": 23}, "structure": {"cell": {"a": 6.603}, "sites": [["Nb", "4a", 0, 0, 0], ["Co", "16e", 0.6249, 0.6249, 0.6249], ["Ni", "4c", 0.25, 0.25, 0.25]], "relaxed_in": "r²SCAN", "starting_structure": "a calculated one from the Alexandria database"}, "ground_state": {"method": "r²SCAN", "program": "dft", "energy_above_hull_meV_per_atom": 80, "magnetic_order": "ferrimagnetic"}, "notes_on_the_results": {"notes": ["The mean plasma frequency is 2.84 eV for the majority spin and 2.26 eV for the minority spin, which add in squares. In these sums the two spins have 0.29 and 0.87 states per eV and atom, with root-mean-square velocities of 3.56 and 1.64 × 10⁵ m/s. With one relaxation time, the current's spin polarisation is 23%, in favour of the majority spin."]}, "run_times": {"this_property": ["r²SCAN single point with band energies, 2 runs (6 atoms, 12×12×12 k-mesh, spin-polarised): 23 s (bands at 45 k-points) and 28 s (bands at 104 k-points) on 4 vCPUs (Intel Xeon).", "r²SCAN single point with band energies, 3 runs (6 atoms, 12×12×12 k-mesh, spin-polarised): from 20 s (bands at 256 k-points) to 50 s (bands at 320 k-points) on 16 vCPUs (Intel Xeon), summing to 92 s.", "BoltzTraP2, band interpolation and Boltzmann transport, 3 runs (6 atoms, 12 bands): from 9 s (45 irreducible k-points) to 13 s (256 irreducible k-points) on 4 vCPUs (AMD EPYC), summing to 32 s.", "Together these used 30 vCPU-minutes."]}}